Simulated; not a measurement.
{"formula": "Na2Li2CeO4", "space_group": "C2/m", "property": "refractive index and optical absorption", "method": {"name": "r²SCAN by independent particles, moved to HSE06's gap, without excitons, local fields, phonons or spin–orbit coupling", "program": "dft", "known_error": "In our tests on 54 crystals with direct gaps over 1.2 eV, it missed the refractive index measured below the gap by 3% on average, while Abbe numbers were about a quarter too high, and absorption near the edge was often only half the measured."}, "notes": ["r²SCAN misplaces the f levels of Ce, so the transitions from or to them are unreliable.", "The onsets share the error of HSE06's gap. In our three tests on gaps that end in an empty f level, HSE06 without spin–orbit coupling lay 0 to 1.1 eV above the measured optical gap.", "The remaining notes are on the crystal's structure and ground state.", "The gap in r²SCAN is typically 20 to 30% too narrow, by our tests."], "values": {"refractive_index_at_long_wavelengths": 1.76, "electronic_permittivity": 3.11, "refractive_index_at_589_nm": 1.8, "refractive_index_at_589_nm_by_polarisation": {"at 19° from a": 1.72, "along b": 1.81, "at 57° from c": 1.86}, "birefringence_at_long_wavelengths": 0.133, "birefringence_at_589_nm": 0.147, "abbe_number": 29, "onset_of_direct_absorption_at_1_per_μm_eV": 4.64, "onset_above_band_gap_eV": 0.31, "onset_of_direct_absorption_at_10_per_μm_eV": 4.98, "direct_absorption_at_589_nm_per_μm": 0, "efficiency_of_an_ideal_solar_cell_0.5_μm_thick_by_direct_absorption_percent": 0.0}, "structure": {"cell": {"a": 11.069, "b": 3.438, "c": 7.977, "beta": 127.68}, "sites": [["Na", "4i", 0.1732, 0, 0.7785], ["Li", "4i", 0.3431, 0, 0.6148], ["Ce", "2a", 0, 0, 0], ["O", "4i", 0.2218, 0, 0.3143], ["O", "4i", 0.4362, 0, 0.1234]], "relaxed_in": "r²SCAN", "starting_structure": "a calculated one from the Alexandria database"}, "ground_state": {"method": "r²SCAN", "program": "dft", "energy_above_hull_meV_per_atom": 36, "magnetic_order": "none"}, "notes_on_the_results": {"notes": ["Every transition is moved up by 1.75 eV, which makes the least direct gap 4.37 eV, as in HSE06. The band gap in HSE06 is 4.33 eV, and without phonons nothing is absorbed between the two.", "The transition across r²SCAN's least direct gap, at Γ, is forbidden or nearly so: its Kane energy 2|p|²/m is under 0.01 eV. The first transition at that point whose mean Kane energy is 1 eV or more lies 2.12 eV higher.", "Some polarisation reaches 1 per μm at 4.48 eV, and at 4.80 eV all of them do, a spread of 0.32 eV. The first polarisation lies at 55° from c and the last at 24° from a, 49° apart. In between, the strongest absorption falls back to 1.2 per μm, at 4.58 eV.", "Up to 11 eV, the mean ε₂, smoothed by 0.1 eV, has peaks of 4.4 at 6.9 eV, 3.0 at 7.6 eV and 3.8 at 10.5 eV."]}, "run_times": {"this_property": ["HSE06 single point with band energies (9 atoms, 81 k-points, bands at 7 k-points): 59 s on 16 vCPUs (Intel Xeon).", "r²SCAN single point with independent-particle optics (9 atoms, 144 k-points, 69 bands, k·p interpolation between the k-points): 54 s on 4 vCPUs (Intel Xeon).", "r²SCAN single point with independent-particle optics (9 atoms, 144 k-points, 1 k-point for the optics, 27 empty bands): 26 s on 4 vCPUs (Intel Xeon).", "Together these used 21 vCPU-minutes."]}}